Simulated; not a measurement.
{"formula": "Ba4Zn3In", "space_group": "Pmm2", "property": "electric field gradients and quadrupole couplings", "method": {"name": "r²SCAN", "program": "dft", "known_error": "In our tests on 74 crystals, 83 quadrupole couplings of various elements lay typically 10% from the measured ones, and within 25% four times in five, though small ones can be far off."}, "notes": ["The gradients are for atoms at rest. Vzz is the tensor's principal value of largest size. A coupling is the size of eQVzz/h, for the isotope's tabulated quadrupole moment Q (Stone, IAEA, INDC(NDS)-0833, 2021). A site's number counts its element's sites in the structure's order.", "Spin–orbit coupling is left out, which can move the gradients at and beside In. In our tests it moved some heavy elements' by next to nothing, and Bi's in Bi₂Se₃ by over half."], "caution": "Some of these results are doubtful; see the notes after them.", "values": {"sites": {"Ba1": {"Vzz_1e21_V_per_m2": -4.68, "asymmetry": 0.71, "isotope": "137Ba", "quadrupole_coupling_size_MHz": 26.7, "highest_NQR_line_MHz": 14.4}, "Ba2": {"Vzz_1e21_V_per_m2": -8.44, "asymmetry": 0.48, "isotope": "137Ba", "quadrupole_coupling_size_MHz": 48.2, "highest_NQR_line_MHz": 25.0}, "Ba3": {"Vzz_1e21_V_per_m2": 5.41, "asymmetry": 0.55, "isotope": "137Ba", "quadrupole_coupling_size_MHz": 30.9, "highest_NQR_line_MHz": 16.2}, "Ba4": {"Vzz_1e21_V_per_m2": -6.98, "asymmetry": 0.8, "isotope": "137Ba", "quadrupole_coupling_size_MHz": 39.8, "highest_NQR_line_MHz": 21.9}, "Zn1": {"Vzz_1e21_V_per_m2": -4.76, "asymmetry": 0.21, "isotope": "67Zn", "quadrupole_coupling_size_MHz": 14.0, "highest_NQR_line_MHz": 4.18}, "Zn2": {"Vzz_1e21_V_per_m2": -6.69, "asymmetry": 0.32, "isotope": "67Zn", "quadrupole_coupling_size_MHz": 19.7, "highest_NQR_line_MHz": 5.8}, "Zn3": {"Vzz_1e21_V_per_m2": -5.7, "asymmetry": 0.39, "isotope": "67Zn", "quadrupole_coupling_size_MHz": 16.8, "highest_NQR_line_MHz": 4.9}, "In": {"Vzz_1e21_V_per_m2": 9.57, "asymmetry": 0.4, "Vzz_axis": "along c", "isotope": "115In", "quadrupole_coupling_size_MHz": 179, "highest_NQR_line_MHz": 29.4}}}, "structure": {"cell": {"a": 4.777, "b": 5.391, "c": 11.351}, "sites": [["Ba", "1a", 0, 0, 0], ["Ba", "1b", 0, 0.5, 0.4994], ["Ba", "1c", 0.5, 0, 0.6923], ["Ba", "1d", 0.5, 0.5, 0.2106], ["Zn", "1a", 0, 0, 0.3158], ["Zn", "1b", 0, 0.5, 0.798], ["Zn", "1c", 0.5, 0, 0.3899], ["In", "1d", 0.5, 0.5, 0.8977]], "relaxed_in": "r²SCAN", "starting_structure": "a calculated one from the Alexandria database"}, "ground_state": {"method": "r²SCAN", "program": "dft", "energy_above_hull_meV_per_atom": 30, "magnetic_order": "none"}, "notes_on_the_results": {"notes": ["By Löwdin's projections, In's p orbital along the axis of Vzz holds 0.86 electrons, and the two across it 0.96 each on average. These counts move charge from anions to cations, so they compare only between sites with like neighbours, and to about 0.03 electron. In our tests an imbalance of under 0.2 electron followed the gradient poorly.", "At Ba1, Ba2, Ba3, Ba4, Zn1, Zn2 and Zn3, a coarser mesh of k-points may change the gradient by up to a quarter, or by 0.04 × 10²¹ V/m² where it is small.", "Where the asymmetry is near 1, Vzz's sign and axis say little."]}, "run_times": {"this_property": ["r²SCAN single point with electric field gradients, 2 runs (8 atoms): 25 s (648 k-points) and 37 s (1,320 k-points) on 16 vCPUs (AMD EPYC).", "r²SCAN single point (8 atoms, 336 k-points): 50 s on 4 vCPUs (AMD EPYC).", "Together these used 20 vCPU-minutes."]}}